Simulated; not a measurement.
{"material": "amorphous SiO₂/largely crystalline HfO₂ with an oxide layer of 75% Pa and 25% Eu", "family": "dipole layers between amorphous silica and largely crystalline hafnia", "design": {"dopant": "Pa", "codopant": "Eu", "share": 25}, "added_cations_1e14_per_cm2": {"Eu": 1.81, "Pa": 5.44}, "method": "Learned potentials made this structure. NEP89 quenched the two films, and PET-MAD relaxed them, and then, with every mass set to 25 u, melted the middle of the stack at 5000 K, held it at 3200 K for 4.5 ps, cooled it to 1400 K in 9 ps and then to 100 K, and relaxed it. r²SCAN in VASP at 420 eV (PAW, Γ point, dipole correction) then relaxed it for up to 12 steps, towards 0.12 eV/Å. Atoms tagged 0 stayed where the potentials put them, and those tagged 2 moved as one body. A threshold shift is the vacuum step of a blank, which is the same stack with a layer of HfO₂, less this stack's. The learned potential is poor for open 4f shells, so it melted Y in place of Eu, and only the DFT relaxation tells the two apart. There Eu is trivalent, with its 4f electrons held in the core, so their levels are left out of the gap. Our DFT code has no PAW file of Eu, Gd or Yb with 4f in the core, so VASP calculated these cells. The undoped ones are our DFT code's.", "check_against_measurements": "This method missed its check: for six elements, differences between mean shifts were 0.32 V off, where 0.25 was allowed and predicting no change gives 0.44. That supports a large change's direction, and not its size. The other quantities are unchecked. No measured shift was compared for Eu. No measured shift was compared for Pa.", "limits": "There is no silicon channel, gate metal or fixed charge, and the layer was put at the interface by hand. The potentials have no explicit long-range electrostatics. PET-MAD's energies favour large dipoles more than r²SCAN's do, so it probably exaggerates differences between layers. The slab's free faces can set its gap. The melt's height is fixed by an assumed volume for each oxide, which the added thickness mostly repeats.", "note": "This is one small glass. Its step scatters from glass to glass by 0.6 to 1.2 V, depending on the layer, so only the mean of many is a prediction. A state's shares are of its weight inside VASP's PAW spheres, and another division would give other shares.", "zero_of_the_shifts": "The blank only adds HfO₂ to HfO₂, which should shift nothing, yet its vacuum step lies 0.26 ± 0.05 V from that of the stack with no layer, for an unknown cause. So the zero of these shifts is unsure by about that much, and those from the blank were mostly more negative than the measured ones.", "threshold_shift_of_all_cells_V": {"mean": -0.34, "standard_error": 0.055, "cells": 128, "mean_from_the_stack_with_no_layer": -0.075}, "r2SCAN": {"vacuum_step_hafnia_less_silica_eV": -0.363, "slab_gap_eV": 2.701, "highest_filled_state_shares": {"O": 0.89, "Si": 0.0, "Hf": 0.06, "Pa": 0.04, "Eu": 0.01}, "lowest_empty_state_shares": {"O": 0.02, "Si": 0.0, "Hf": 0.01, "Pa": 0.97, "Eu": 0.0}, "threshold_shift_V": -1.491, "largest_force_left_eV_per_angstrom": 0.161, "dopants": {"Eu": {"effective_coordination_number": 4.28, "oxygen_bond_angstrom": 2.268, "share_of_its_oxygens_on_Si": 0.7, "share_of_its_oxygens_on_Hf": 0.2}, "Pa": {"effective_coordination_number": 5.3, "oxygen_bond_angstrom": 2.18, "share_of_its_oxygens_on_Si": 0.41, "share_of_its_oxygens_on_Hf": 0.53}}, "Si_O_Si_bridges": 40, "oxygens_on_one_Si": 16, "O_O_bonds": 0}, "structure_from_the_learned_potentials": {"cell_angstrom": [10.5, 10.5, 30.0], "elements": "O O O O O O O O O O Si O O Si O Si O Si Si Si O O Si O Si Si O O O O O O O O O Si Si Si Si O O O O Si Si Si Si O O O O O O Si O Si Si Si O Si Si O O O Si O O O O O O O Hf O O Hf O O O Hf Hf O Hf O Hf Hf Hf Hf O Hf O O Hf O O O Hf Hf Hf O O O O O O O O O O O O Hf Hf O Hf Hf O O O Hf O O Hf O O O O O Hf O O O O O O Hf O O Hf O O O O Hf Pa O O Eu O Pa O O Pa O O O Pa Eu O O Pa O O O O O O Pa O O", "tags": "00000010100110011001011100111000000101111111001101010010101110101011111111121122221111221121212211222221111222121122121111112121212212212211222211111111111111111111111111", "positions_angstrom": [[5.554, 1.892, 6.409], [6.562, 4.452, 5.9], [10.26, 9.547, 7.846], [0.335, 1.472, 8.965], [4.855, 10.169, 7.773], [3.696, 0.195, 5.432], [9.828, 7.455, 10.008], [0.95, 10.071, 5.519], [7.372, 4.481, 15.634], [6.982, 8.707, 7.874], [5.445, 3.518, 6.703], [9.461, 7.206, 14.711], [6.025, 2.828, 13.864], [2.313, 3.588, 6.336], [0.058, 5.784, 8.111], [3.659, 6.797, 9.787], [5.045, 3.207, 11.314], [0.138, 5.9, 6.497], [1.889, 1.726, 8.568], [0.58, 7.473, 14.886], [4.656, 7.613, 8.678], [2.047, 7.009, 9.476], [0.985, 4.556, 14.317], [7.973, 3.414, 9.478], [2.177, 0.62, 5.892], [10.296, 10.442, 9.174], [5.408, 0.814, 12.164], [4.962, 5.016, 14.982], [10.047, 2.704, 11.023], [8.821, 9.131, 5.815], [3.919, 3.954, 6.245], [5.776, 3.847, 8.293], [0.394, 7.495, 6.147], [2.238, 0.575, 7.501], [6.264, 9.827, 5.633], [5.049, 9.85, 11.58], [7.304, 8.705, 6.26], [2.165, 0.186, 10.935], [0.487, 6.428, 9.553], [8.454, 4.897, 19.346], [8.862, 0.585, 9.906], [6.756, 5.743, 10.325], [4.168, 7.304, 11.226], [3.752, 4.212, 11.186], [7.601, 5.665, 6.343], [6.919, 4.729, 9.097], [8.157, 7.824, 13.894], [3.48, 9.798, 11.195], [7.612, 5.646, 7.965], [3.861, 5.166, 9.852], [9.173, 5.46, 5.896], [3.722, 7.315, 14.626], [2.057, 3.175, 7.884], [10.387, 9.056, 6.303], [0.886, 9.855, 10.256], [5.102, 0.3, 6.289], [6.014, 2.314, 12.293], [5.566, 8.991, 8.639], [2.271, 3.503, 11.128], [5.971, 3.755, 15.284], [8.59, 2.237, 10.426], [7.103, 7.134, 5.806], [3.85, 5.082, 12.543], [1.957, 2.213, 5.47], [0.69, 3.823, 11.372], [1.336, 4.87, 5.986], [5.942, 9.402, 10.2], [0.478, 3.915, 12.957], [0.391, 5.203, 10.62], [10.32, 4.368, 15.395], [2.716, 1.318, 9.888], [5.506, 8.863, 12.751], [4.759, 2.945, 18.682], [6.38, 1.549, 18.827], [0.872, 1.107, 15.087], [1.264, 7.223, 23.035], [10.085, 7.659, 19.012], [8.348, 6.825, 20.982], [8.263, 5.857, 24.511], [10.014, 4.558, 24.14], [4.766, 1.974, 23.038], [4.766, 5.854, 24.507], [10.137, 5.994, 20.245], [4.734, 6.735, 20.76], [1.474, 3.342, 19.132], [4.616, 8.087, 18.844], [6.512, 9.806, 24.137], [6.516, 4.561, 24.138], [8.682, 2.814, 17.275], [6.301, 0.387, 20.484], [6.512, 8.334, 22.745], [1.512, 1.785, 20.812], [1.263, 1.972, 23.039], [10.056, 2.756, 19.724], [1.262, 8.663, 24.56], [8.261, 0.605, 24.515], [9.713, 0.948, 16.692], [10.159, 0.841, 20.408], [10.011, 9.808, 24.138], [3.014, 3.084, 22.754], [10.014, 3.084, 22.752], [8.26, 8.664, 24.557], [4.767, 3.414, 24.564], [4.013, 0.657, 15.605], [3.1, 9.486, 18.484], [6.515, 7.181, 19.016], [4.735, 9.582, 20.406], [4.76, 0.605, 24.51], [10.014, 8.334, 22.748], [3.013, 8.335, 22.748], [1.261, 7.123, 20.972], [8.263, 7.222, 23.033], [2.83, 5.849, 20.495], [4.646, 6.855, 17.133], [4.762, 7.222, 23.033], [3.015, 4.558, 24.14], [1.079, 9.931, 19.947], [1.264, 5.853, 24.508], [7.735, 9.518, 20.166], [6.704, 5.818, 20.385], [0.887, 2.223, 17.392], [8.113, 1.658, 20.945], [1.269, 8.572, 18.281], [1.142, 4.648, 20.66], [8.264, 3.415, 24.565], [3.442, 4.064, 19.825], [10.011, 5.805, 22.552], [7.453, 6.728, 12.862], [8.264, 1.971, 23.04], [4.663, 1.691, 20.833], [1.263, 3.412, 24.568], [3.006, 0.556, 22.554], [5.386, 2.941, 16.59], [3.014, 5.807, 22.554], [10.009, 0.556, 22.555], [3.012, 0.311, 20.196], [4.763, 8.662, 24.561], [6.511, 0.556, 22.554], [8.063, 2.792, 19.187], [8.92, 0.804, 14.635], [1.26, 0.604, 24.512], [6.515, 5.806, 22.55], [6.516, 3.085, 22.751], [3.012, 9.809, 24.138], [3.253, 5.824, 16.206], [7.543, 2.157, 11.698], [8.078, 10.146, 16.668], [7.907, 7.57, 10.863], [1.212, 7.343, 16.401], [5.023, 6.747, 13.168], [6.961, 8.291, 14.855], [3.142, 1.647, 18.629], [2.6, 1.873, 16.185], [6.231, 3.997, 19.599], [0.338, 4.981, 18.273], [2.335, 3.893, 14.914], [8.102, 8.671, 18.311], [6.106, 10.031, 15.782], [5.871, 9.277, 17.752], [0.336, 9.827, 17.096], [9.032, 5.016, 16.908], [0.865, 8.869, 14.131], [3.092, 3.95, 17.42], [1.306, 6.158, 14.179], [1.554, 0.724, 12.322], [8.358, 6.982, 17.069], [2.741, 6.942, 18.77], [10.326, 0.1, 13.438], [9.189, 0.624, 18.693], [8.764, 8.919, 12.79]]}, "structure_after_r2SCAN": {"cell_angstrom": [10.5, 10.5, 30.0], "elements": "O O O O O O O O O O Si O O Si O Si O Si Si Si O O Si O Si Si O O O O O O O O O Si Si Si Si O O O O Si Si Si Si O O O O O O Si O Si Si Si O Si Si O O O Si O O O O O O O Hf O O Hf O O O Hf Hf O Hf O Hf Hf Hf Hf O Hf O O Hf O O O Hf Hf Hf O O O O O O O O O O O O Hf Hf O Hf Hf O O O Hf O O Hf O O O O O Hf O O O O O O Hf O O Hf O O O O Hf Pa O O Eu O Pa O O Pa O O O Pa Eu O O Pa O O O O O O Pa O O", "tags": "00000010100110011001011100111000000101111111001101010010101110101011111111121122221111221121212211222221111222121122121111112121212212212211222211111111111111111111111111", "positions_angstrom": [[5.554, 1.892, 6.409], [6.562, 4.452, 5.9], [10.26, 9.547, 7.846], [0.335, 1.472, 8.965], [4.855, 10.169, 7.773], [3.696, 0.195, 5.432], [9.855, 7.523, 9.954], [0.95, 10.071, 5.519], [7.275, 4.283, 15.395], [6.982, 8.707, 7.874], [5.445, 3.518, 6.703], [9.449, 6.861, 14.515], [5.899, 2.68, 13.738], [2.313, 3.588, 6.336], [0.058, 5.784, 8.111], [3.684, 6.815, 9.811], [4.935, 3.164, 11.223], [0.138, 5.9, 6.497], [1.889, 1.726, 8.568], [0.562, 7.219, 14.673], [4.656, 7.613, 8.678], [2.06, 7.037, 9.524], [1.024, 4.316, 14.189], [7.97, 3.418, 9.407], [2.177, 0.62, 5.892], [10.296, 10.442, 9.174], [5.308, 0.748, 12.035], [4.869, 4.908, 14.776], [9.978, 2.7, 10.916], [8.821, 9.131, 5.815], [3.919, 3.954, 6.245], [5.776, 3.847, 8.293], [0.394, 7.495, 6.147], [2.238, 0.575, 7.501], [6.264, 9.827, 5.633], [4.974, 9.736, 11.581], [7.304, 8.705, 6.26], [2.17, 0.18, 10.918], [0.498, 6.461, 9.544], [8.242, 4.691, 18.9], [8.84, 0.563, 9.856], [6.678, 5.71, 10.309], [4.3, 7.314, 11.225], [3.678, 4.211, 11.108], [7.601, 5.665, 6.343], [6.919, 4.729, 9.097], [8.113, 7.489, 13.764], [3.418, 9.697, 11.135], [7.612, 5.646, 7.965], [3.838, 5.184, 9.796], [9.173, 5.46, 5.896], [3.829, 7.214, 14.756], [2.057, 3.175, 7.884], [10.387, 9.056, 6.303], [0.858, 9.866, 10.282], [5.102, 0.3, 6.289], [5.906, 2.241, 12.158], [5.566, 8.991, 8.639], [2.201, 3.498, 10.995], [5.83, 3.615, 15.125], [8.529, 2.218, 10.354], [7.103, 7.134, 5.806], [3.758, 5.111, 12.438], [1.957, 2.213, 5.47], [0.621, 3.805, 11.262], [1.336, 4.87, 5.986], [5.934, 9.348, 10.217], [0.391, 3.808, 12.84], [0.342, 5.236, 10.602], [10.415, 4.13, 15.319], [2.737, 1.288, 9.867], [5.382, 8.894, 12.889], [4.625, 2.671, 18.547], [6.232, 1.308, 18.526], [0.767, 0.637, 15.017], [1.092, 6.958, 22.672], [9.855, 7.381, 18.731], [8.194, 6.503, 20.668], [8.092, 5.592, 24.148], [9.842, 4.293, 23.777], [4.595, 1.709, 22.675], [4.595, 5.589, 24.144], [9.959, 5.711, 19.926], [4.558, 6.485, 20.392], [1.273, 3.095, 18.884], [4.507, 7.85, 18.532], [6.34, 9.542, 23.774], [6.345, 4.296, 23.775], [8.556, 2.619, 16.97], [6.191, 0.112, 20.161], [6.341, 8.069, 22.382], [1.337, 1.526, 20.452], [1.092, 1.707, 22.676], [9.848, 2.562, 19.475], [1.091, 8.398, 24.197], [8.09, 0.34, 24.152], [9.524, 0.742, 16.423], [9.952, 0.614, 20.077], [9.84, 9.543, 23.775], [2.843, 2.819, 22.391], [9.843, 2.819, 22.389], [8.089, 8.399, 24.194], [4.596, 3.149, 24.202], [3.851, 0.454, 15.361], [2.892, 9.172, 18.242], [6.453, 7.16, 18.833], [4.611, 9.349, 20.045], [4.589, 0.34, 24.147], [9.842, 8.069, 22.385], [2.842, 8.07, 22.385], [1.107, 6.884, 20.573], [8.092, 6.957, 22.67], [2.672, 5.604, 20.151], [4.687, 6.138, 17.243], [4.591, 6.958, 22.67], [2.844, 4.293, 23.777], [0.867, 9.722, 19.608], [1.093, 5.588, 24.145], [7.657, 9.332, 19.798], [6.539, 5.628, 20.028], [0.72, 1.834, 17.24], [7.935, 1.427, 20.617], [1.036, 8.28, 18.072], [0.999, 4.413, 20.392], [8.093, 3.15, 24.202], [3.272, 3.806, 19.568], [9.84, 5.54, 22.19], [7.389, 6.486, 12.671], [8.092, 1.706, 22.677], [4.504, 1.443, 20.472], [1.092, 3.147, 24.205], [2.835, 0.291, 22.19], [5.142, 2.876, 16.421], [2.842, 5.542, 22.191], [9.838, 0.291, 22.192], [2.847, 0.047, 19.856], [4.592, 8.397, 24.198], [6.34, 0.291, 22.191], [7.895, 2.548, 18.869], [8.908, 0.725, 14.301], [1.089, 0.339, 24.149], [6.344, 5.541, 22.187], [6.345, 2.82, 22.388], [2.841, 9.544, 23.775], [3.148, 5.591, 16.18], [7.43, 2.116, 11.567], [7.804, 10.051, 16.268], [7.844, 7.565, 10.715], [1.151, 7.166, 16.192], [5.044, 6.63, 13.222], [6.824, 7.777, 14.696], [3.054, 1.344, 18.286], [2.468, 1.687, 15.994], [6.092, 3.742, 19.397], [0.174, 4.764, 18.067], [2.374, 3.568, 14.658], [7.998, 8.521, 17.882], [5.83, 9.744, 15.277], [5.635, 8.927, 17.284], [-0.202, 9.388, 16.951], [8.934, 4.804, 16.666], [0.804, 8.572, 13.835], [2.712, 3.701, 17.21], [1.386, 5.916, 14.074], [1.57, 0.744, 12.298], [8.19, 6.75, 16.802], [2.573, 6.652, 18.349], [10.322, -0.127, 13.26], [8.935, 0.498, 18.374], [8.666, 8.698, 12.774]]}, "run_times": ["melt and quench of 2 cells with the learned potential PET-MAD, 64 runs (170 atoms): 2,748 to 5,863 s each on 4 vCPUs (AMD EPYC, Intel Xeon).", "r²SCAN relaxation in VASP, 128 runs (170 atoms): 1,240 to 6,112 s each on 16 vCPUs (AMD EPYC, Intel Xeon).", "HSE06 single point in VASP, 4 runs (170 atoms): 1,778 to 3,280 s each on 16 vCPUs (AMD EPYC)."]}